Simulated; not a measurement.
{"formula": "HgCl2", "space_group": "Pnma", "property": "relaxed structure and ground state", "method": {"name": "revPBE+D3", "program": "dft", "in_general": "The crystal is relaxed with density functional theory in a plane-wave PAW code, using revPBE+D3, with spin. That is revPBE, a GGA functional, with the D3(BJ) correction for dispersion forces. DFT starts from a learned potential's guess (PET-MAD or PET-OMat) where that lies near the starting structure, and from the starting structure too where the guess goes far. A few collinear magnetic orders are tried wherever a moment survives, and the relaxation keeps the starting symmetry unless such an order lowers it. All this is at 0 K, for perfectly ordered crystals, without zero-point energy, spin–orbit coupling or a Hubbard U."}, "structure": {"cell": {"a": 12.633, "b": 6.019, "c": 4.339}, "sites": [["Hg", "4c", 0.1261, 0.25, 0.0285], ["Cl", "4c", 0.2706, 0.25, 0.3573], ["Cl", "4c", 0.4817, 0.25, 0.7999]], "relaxed_in": "revPBE+D3", "starting_structure": "a measured one from the Crystallography Open Database", "before_relaxation": {"space_group": "Pnma", "cell": {"a": 12.735, "b": 5.963, "c": 4.325}, "sites": [["Hg", "4c", 0.126, 0.25, 0.05], ["Cl", "4c", 0.255, 0.25, 0.406], ["Cl", "4c", 0.496, 0.25, 0.806]]}}, "values": {"volume_Å3_per_atom": 27.49, "density_g_per_cm3": 5.47, "formation_energy_eV_per_atom": -0.73, "band_gap_eV": 2.85, "least_direct_gap_eV": 2.85, "magnetic_order": "none"}, "measured": ["Measured at an unlisted temperature: a = 12.735 Å, b = 5.963 Å and c = 4.325 Å (Wyckoff, Crystal Structures, volume 1, 1963; COD 9009212). The relaxed volume is 0.5% larger. In the measured cell, the relaxed fractional coordinates put every atom within 0.29 Å of its measured place."], "notes_on_the_results": {"notes": ["Relaxed HgCl₂: space group Pnma, 12 atoms in the primitive cell, 27.49 Å³ per atom, 5.47 g/cm³", "Neighbours: Hg has 2 Cl at 2.31 and 2.32 Å (180° apart) [4 more Cl at 3.36 to 3.44 Å]. Cl1 has 1 Hg at 2.32 Å. Cl2 has 1 Hg at 2.31 Å.", "The strongest bonds, judged by their lengths, form separate HgCl₂ groups, and the shortest contact between those is Cl–Cl at 3.29 Å.", "DFT ends in this structure both from the starting structure and from a learned potential's guess.", "Formation energy: −0.730 eV per atom, from bcc Hg (space group Im-3m; revPBE+D3 puts this form 12 meV per atom lower than α-Hg) and Cl₂ molecules.", "Magnetism: no moments survive from a start with parallel spins.", "Band gap (revPBE+D3): 2.85 eV, direct, at Γ."]}, "run_times": {"this_calculation": ["revPBE+D3 single point, 2 runs (12 atoms, spin-polarised): 21 s (36 k-points) and 22 s (24 k-points) on 4 vCPUs (Intel Xeon).", "revPBE+D3 relaxation, 3 runs (12 atoms, 24 k-points): from 32 s (6 steps) to 86 s (12 steps) on 4 vCPUs (Intel Xeon), summing to 2.6 min.", "revPBE+D3 relaxation (12 atoms, 120 k-points, 2 steps): 9 s on 16 vCPUs (AMD EPYC).", "revPBE+D3 single point with band energies, 2 runs (12 atoms, 30 k-points): 6 s (bands at 4 k-points) and 23 s (bands at 72 k-points) on 4 vCPUs (Intel Xeon).", "s-dftd3, D3 dispersion energies at several volumes (12 atoms): 1 s on 4 vCPUs (Intel Xeon).", "Together these used 18 vCPU-minutes."]}}